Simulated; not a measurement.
{"formula": "Na2Ca3I8", "space_group": "C2/m", "property": "orbital make-up of the electronic states", "method": {"name": "r²SCAN+rVV10, with Löwdin's projections of the states", "program": "our DFT code", "known_error": "In our tests on 61 crystals, our DFT code and VASP agreed within 0.05 eV on a centre and 1 point on a share nine times in ten, but another choice of orbitals often changes a share by 10 to 60% of itself, and typically moves a centre by 0.1 eV, or by 0.3 for an early metal's d and 0.7 for a metal's p."}, "notes": ["Our DFT code projects the states on free atoms' orbitals, made orthogonal by Löwdin's method, and our own script averages over energy, so counts and shares are approximate.", "A shell's centre is the mean energy of the middle 80% of its filled states, over all its element's atoms, and its marks are the means around their 10% and 90% points. Its count includes its share of the bonds, so a formally empty shell has one too.", "Energies are from the valence-band top, and states are counted down to −17 eV. A shell may have gaps between its marks, so its centre is a mean and needn't be a level. Weight in a distant band can pull a mark far out, and the centre too.", "The shares of the highest filled and the lowest empty state are means over any states that are degenerate with them. Those within 0.3 eV can differ, since a flatter band nearby can outweigh that state.", "The rest of the states lies in shells that aren't named, such as most elements' outer s, or in no orbital, as between the atoms. Most metals' empty p shells aren't projected on, so their neighbours' counts and shares take in part of that weight.", "The empty d shell of Ca is projected on for the shares, and not for the counts.", "The d shell of Ca is wide enough to take in part of the neighbours' states, so its weight in the filled states can be too high.", "These states are calculated without spin–orbit coupling, which would split I 5p.", "The remaining notes are on the crystal's structure and ground state.", "The gap of a halide in r²SCAN+rVV10 is typically 25 to 35% too narrow, by our tests.", "With spin–orbit coupling a gap in r²SCAN+rVV10 is usually too narrow, so it needn't be nearer the real one than the gap without."], "caution": "The crystal's structure or ground state is in some doubt; see the notes after the results.", "values": {"filled_shells": {"I 5p": {"electrons_per_atom": 5.7, "centre_eV": -1.17, "lower_mark_eV": -2.2, "upper_mark_eV": -0.3}}, "shares_within_0.3_eV_of_the_valence_band_top_percent": {"I 5p": 97, "Ca 3d": 2, "the rest": 1}, "shares_within_0.3_eV_of_the_conduction_band_bottom_percent": {"Ca 3d": 80, "I 5p": 4, "the rest": 16}, "shares_of_the_highest_filled_state_percent": {"I 5p": 99, "Ca 3d": 1, "the rest": 1}, "shares_of_the_lowest_empty_state_percent": {"Ca 3d": 72, "I 5p": 6, "the rest": 22}}, "structure": {"cell": {"a": 14.514, "b": 9.037, "c": 7.749, "beta": 91.28}, "sites": [["Na", "4i", 0.274, 0, 0.9816], ["Ca", "2a", 0, 0, 0], ["Ca", "4h", 0, 0.2548, 0.5], ["I", "4i", 0.1226, 0, 0.3357], ["I", "4i", 0.3758, 0, 0.64], ["I", "8j", 0.1256, 0.2373, 0.8347]], "relaxed_in": "r²SCAN+rVV10", "starting_structure": "a calculated one from the Alexandria database"}, "ground_state": {"method": "r²SCAN+rVV10", "program": "our DFT code", "energy_above_hull_meV_per_atom": 27, "magnetic_order": "none"}, "notes_on_the_results": {"notes": ["The remaining notes are on the crystal's structure and ground state.", "The crystal's relaxation moved far from the starting structure."]}, "run_times": {"this_property": ["Our DFT code, r²SCAN+rVV10 single point with density of states, 2 runs (13 atoms, 4×4×4 k-mesh, 448-point k-mesh for the density of states): 59 to 64 s each on 16 vCPUs (Intel Xeon).", "Of these, the runs added for the analysis of the shells (methods run: r²SCAN+rVV10) used 16 vCPU-minutes.", "Of these, the runs added for the analysis of the band edges (methods run: r²SCAN+rVV10) used 17 vCPU-minutes.", "A calculation may also rest on runs that weren't added for it."]}}